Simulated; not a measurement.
{"formula": "Nb2CoB2", "space_group": "Immm", "property": "relaxed structure and formation energy", "method": {"name": "r²SCAN", "program": "our DFT code", "known_error": "On magnetic metals in our tests, it missed measured formation enthalpies by 0.08 eV per atom and volumes by 2% on average. Its competing phases and elements may have used any of our builds. Put on one zero, their energies agreed within 0.13 meV per atom in nine of ten, but about one magnetic run in fifty ended in another state."}, "notes": ["A learned potential took the relaxation's first steps, and DFT finished it. No distortion of lower symmetry was looked for, except any that an order of spins or orbitals brings, so the crystal may be unstable against one.", "The hull is built from a list of measured and predicted phases of these elements, in the same method. Most of those were relaxed by a learned potential and then loosely by DFT, which in a few left the potential's cell as it was.", "In our tests the cohesive energies of 22 transition metals missed by 0.4 eV per atom on average, and a compound carries its elements' errors in proportion.", "The states at the Fermi level are averaged over about 0.1 eV.", "The formation energy is relative to bcc Nb, ferromagnetic fcc Co (lower in r²SCAN than its usual form) and α-rhombohedral B.", "Our list of phases has no other structure of this formula, so none was compared.", "r²SCAN puts the magnetic metals Cr, Fe and Co too low in energy beside many of their compounds, so one that has been made can seem unstable, most of all where that element is among its competing phases. In our tests, the formation energies of CoSb, Co₂P, Zr₂Co, HfCo₂, FeGe, FeSi and Cr₃Si lay about 0.1 to 0.2 eV per atom above measured ones, but those of Pt's alloys with Cr or Fe (CrPt₃, FePt, FePt₃ and Fe₃Pt) lay about as far below.", "r²SCAN can give a metal moments that are too large, or that the real one lacks, and can choose the wrong order."], "structure": {"cell": {"a": 3.249, "b": 4.669, "c": 7.296}, "sites": [["Nb", "4i", 0, 0, 0.2923], ["Co", "2b", 0, 0.5, 0.5], ["B", "4g", 0, 0.2997, 0]], "relaxed_in": "r²SCAN", "before_relaxation": {"source": "a calculated one, made by putting other elements into a structure from the Materials Project or the Crystallography Open Database and relaxing it with the learned potential PET-OMat", "space_group": "Immm", "cell": {"a": 3.261, "b": 4.684, "c": 7.364}, "sites": [["Nb", "4i", 0, 0, 0.2912], ["Co", "2b", 0, 0.5, 0.5], ["B", "4g", 0, 0.2978, 0]]}}, "values": {"formation_energy_eV_per_atom": -0.639, "energy_above_hull_meV_per_atom": 42, "cohesive_energy_eV_per_atom": 6.63, "band_gap_eV": 0.0, "states_at_fermi_level_per_eV_per_atom": 0.45, "unenhanced_sommerfeld_coefficient_mJ_per_K2_per_mol_of_atoms": 1.05, "density_g_per_cm3": 7.99, "volume_Å3_per_atom": 11.07, "magnetic_order": "antiferromagnetic", "kind_of_order_is_decided_in_this_method": true, "net_moment_μB_per_formula_unit": 0.0, "dimensions_of_bonding": 3, "is_polar": false, "nearest_neighbours_Å": {"B–B": 1.87, "Co–B": 2.14, "Nb–B": 2.41}, "neighbours": {"Nb": "6 B (4 at 2.41 and 2 at 2.55 Å), 4 Co (2 at 2.68 and 2 at 2.78 Å) and 7 Nb (4 at 2.91, 1 at 3.03 and 2 at 3.25 Å)", "Co": "4 B at 2.14 Å and 8 Nb (4 at 2.68 and 4 at 2.78 Å)", "B": "1 B at 1.87 Å, 2 Co at 2.14 Å and 6 Nb (4 at 2.41 and 2 at 2.55 Å)"}, "shortest_distances_of_other_pairs_Å": {"Co–Co": 3.25}, "lowest_mixture_of_other_formulas": [{"formula": "NbB", "space_group": "Cmcm", "share_of_atoms": 0.8, "formation_energy_eV_per_atom": -0.851, "structure_is_from": "the Materials Project"}, {"formula": "Co", "share_of_atoms": 0.2}], "energy_above_that_mixture_meV_per_atom": 42}, "repeats": [{"of": "relaxation and ground state", "report": ["VASP relaxed Nb₂CoB₂ again in r²SCAN, from our DFT code's structure but with its own starting spins, with VASP's own PAW files and energies of the elements. Our DFT code's values are in brackets.", "It has space group Immm, with a = 3.251 Å (3.249 Å), b = 4.669 Å (4.669 Å), c = 7.295 Å (7.296 Å), and no atom shifted by more than 0.001 Å within the cell.", "Formation energy: −0.642 eV per atom (−0.639).", "Volume: 11.07 Å³ per atom (11.07).", "Gap: 0.00 eV (0.00).", "Net moment: 0.00 μB per formula unit (0.00).", "Largest site moment: 0.81 μB (0.80).", "Magnetism: antiferromagnetic, with no net moment. Spins are opposed in all of the Co–Co pairs at 3.25 Å and in half at 4.63 Å. The spins form alternating (101) layers, 3.0 Å apart. The moments within atomic spheres, whose radii are about 0.4 of each atom's shortest bond and so grow with it, are Nb ±0.06, Co ±0.81 μB.", "This is the lowest state found from ten collinear starts. On the structure relaxed from parallel spins, rougher runs with fewer k-points give the states these energies in meV per Co, by the share of Co–Co pairs that are opposed: this order (all at 3.24 Å, half at 4.63 Å, none at 4.66 Å and all at 7.31 Å), −19.4; all at 3.24 Å, half at 4.63 Å, none at 4.66 Å and none at 7.31 Å, −11.1; all at 3.24 Å, half at 4.63 Å, all at 4.66 Å and none at 7.31 Å, −7.4; none at 3.24 Å, all at 4.63 Å, none at 4.66 Å and none at 7.31 Å (0.5 μB on Co), −4.4; parallel (0.4 μB on Co), 0. With each relaxed and with the full k-points, this state lies 17.6 meV per Co below the state without moments. The list leaves out further states, from −4.3 up."], "run_times": {"this_calculation": ["The learned potential PET-OMat, finite-difference Hessian to precondition DFT's relaxation, 7 runs: from 7 s (5 atoms) to 10 s (10 atoms) on 4 vCPUs (AMD EPYC), summing to 61 s."]}}], "notes_on_the_results": {"notes": ["The relaxed crystal is itself among the listed phases, one from Alexandria."]}, "run_times": {"relaxation_and_ground_state": ["Our DFT code, r²SCAN single point, 11 runs: from 5 s (5 atoms, 192 k-points, spin-polarised) to 88 s (10 atoms, 960 k-points, spin-polarised) on 4 vCPUs, summing to 4.0 min.", "Our DFT code, r²SCAN single point (10 atoms, 288 k-points, spin-polarised, light settings): 6 s on 16 vCPUs (AMD EPYC).", "Our DFT code, r²SCAN relaxation, 2 runs (5 atoms, 675 k-points, 6 steps): 8 to 31 s each on 4 vCPUs (AMD EPYC).", "Our DFT code, r²SCAN relaxation (10 atoms, 360 k-points, spin-polarised, 6 steps): 4 s on one H100 GPU.", "Our DFT code, r²SCAN single point with band energies (10 atoms, 960 k-points, bands at 534 k-points, spin-polarised): 2.4 min on 4 vCPUs (Intel Xeon Platinum 8259CL).", "Together these used 30 vCPU-minutes and 4 s of an H100."]}}